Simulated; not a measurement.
{"material": "amorphous Si₅₁Ca₄₉ oxide", "family": "silicate glasses and oxynitrides", "design": {"base": "Si", "second": "Ca", "second_percent": 49, "third": null, "third_percent": 0, "fourth": null, "fourth_percent": 0, "nitrogen": 0}, "nominal_atomic_percent": {"Ca": 19.52, "O": 60.16, "Si": 20.32}, "method": "One cell of this glass, which learned potentials quenched from the melt and DFT then relaxed. One cell's values scatter about the glass's. Springs kept the hot anions from pairing. So fast a quench leaves more disorder than a real glass has, and the composition may really crystallise or unmix. VASP then calculated the cells in r²SCAN+rVV10 at one k-point, without spin. A learned potential proposes how the ions follow a strain or a field, and directions in which it slides are pinned. That can leave one cell's modulus a fifth too high. The moduli are Voigt's averages, an upper bound. Neighbours are counted within 1.32 times the cation's usual distance to its three nearest anions, and their means are over the cations. The mean bond length averages each kind of bond's median. The formation energy is from the elements' crystals and molecules, with no correction. The electrons' responses are plain r²SCAN's. The spectrum is of independent electrons on a finer mesh, with the empty bands raised by HSE06's shift. Tauc's line is fitted where α is 30,000 to 200,000 per cm, and no gap is given where it ends well below the cells' lowest transitions. The index is at 633 nm, from ε∞ in a finite field, with that spectrum's dispersion.", "check_against_measurements": {"summary": "Against measurements on dense films and bulk glasses of oxides and oxynitrides, this method's mean error, and its root-mean-square error in a change, were: density 1% low and 5% (45 cases); Young's modulus 18% low and 21% (29 cases); index 1% high and 3% (34 cases); dielectric constant κ 3% low and 37% (76 cases); Tauc gap 13% low and 23% (31 cases, and 1 with no value). Over amorphous materials of all sorts, they were 1% high and 2% for 50 bond lengths, and 1% high and 13% for 53 coordination numbers. No formation energy or thermal conductivity was compared.", "properties": {"density": {"bar": "met", "least_change_taken_as_resolved": "12%"}, "Young's modulus": {"bar": "missed, with an error in a change of 21% (23% among films), against a bar of 11% and 64% for predicting no change", "least_change_taken_as_resolved": "26%"}, "refractive index": {"bar": "missed, with an error in a change of 4.1% among films, against a bar of 3.5% and 19% for predicting no change", "least_change_taken_as_resolved": "7%"}, "dielectric constant κ": {"bar": "missed, with an error in a change of 37% (45% among films), against a bar of 15% and 90% for predicting no change", "least_change_taken_as_resolved": "57%"}, "Tauc gap": {"bar": "missed, with an error in a change of 23%, against a bar of 9% and 39% for predicting no change", "least_change_taken_as_resolved": "26%"}, "mean bond length": {"bar": "missed, with an error in a change of 2.7% among films, against a bar of 2% and 22% for predicting no change", "least_change_taken_as_resolved": "4%"}, "mean coordination number": {"bar": "missed, with an error in a change of 13% (15% among films), against a bar of 10% and 69% for predicting no change", "least_change_taken_as_resolved": "17%"}}}, "atoms_in_the_cell": {"Ca": 19, "O": 59, "Si": 20}, "density_g_per_cm3": 2.857, "youngs_modulus_gpa": 76.599, "mean_coordination": 5.051, "mean_bond_length_angstrom": 2.075, "formation_energy_ev_per_atom": -3.193, "static_dielectric_constant": 8.071, "refractive_index": 1.649, "tauc_gap_ev": 6.278, "bulk_modulus_gpa": 66.676, "shear_modulus_gpa": 29.269, "electronic_dielectric_constant": 2.676, "hse06_gap_between_levels_at_gamma_ev": 5.616, "failures": [], "structure_from_the_learned_potential": {"cubic_cell_side_angstrom": 10.991, "positions_angstrom": {"Ca": [[4.101, 3.502, 2.181], [7.462, 7.701, 5.609], [1.354, 9.257, 1.049], [0.871, 3.161, 0.414], [4.42, 5.09, 6.289], [3.681, 8.291, 3.256], [10.19, 2.803, 8.52], [2.197, 7.774, 6.846], [6.77, 3.928, 10.438], [3.909, 6.205, 10.512], [9.562, 8.765, 2.927], [9.282, 10.876, 10.393], [10.28, 8.613, 7.699], [6.348, 8.537, 0.241], [5.733, 1.958, 4.854], [2.305, 1.701, 6.2], [9.245, 0.436, 5.962], [9.191, 3.887, 2.926], [9.616, 6.612, 10.672]], "O": [[8.163, 7.535, 1.319], [0.403, 6.966, 0.909], [8.408, 8.597, 9.545], [4.609, 8.253, 9.805], [8.376, 4.955, 1.008], [10.034, 4.649, 5.122], [2.649, 1.624, 1.356], [0.895, 8.947, 3.345], [10.326, 10.655, 1.407], [3.122, 10.278, 2.261], [3.781, 1.754, 3.584], [0.761, 6.93, 8.54], [2.882, 7.338, 1.42], [0.045, 9.854, 9.427], [2.125, 10.851, 10.445], [0.205, 9.788, 5.842], [9.228, 6.87, 4.075], [6.122, 6.161, 0.367], [2.354, 4.845, 0.984], [8.261, 9.554, 7.053], [5.266, 9.542, 4.785], [4.89, 4.175, 4.168], [2.291, 4.809, 9.159], [4.256, 0.612, 6.098], [8.017, 3.508, 8.542], [3.094, 6.531, 4.969], [9.297, 6.839, 6.701], [1.639, 4.232, 5.169], [7.37, 3.543, 4.061], [6.651, 5.834, 2.913], [0.086, 1.441, 10.057], [0.361, 4.528, 7.413], [9.719, 0.372, 3.83], [6.974, 0.179, 0.349], [4.152, 9.184, 7.254], [1.497, 0.623, 7.916], [0.606, 6.651, 5.469], [6.372, 0.419, 3.015], [6.414, 10.191, 9.066], [7.189, 1.735, 6.538], [5.68, 8.916, 2.318], [6.392, 7.956, 7.827], [4.706, 4.23, 9.719], [10.787, 4.72, 9.889], [4.569, 0.446, 10.651], [10.904, 2.332, 6.167], [6.011, 2.499, 1.28], [2.718, 9.487, 5.211], [1.283, 5.785, 3.078], [6.3, 1.794, 9.195], [1.593, 0.488, 4.011], [7.721, 9.363, 4.059], [6.429, 5.726, 5.52], [2.86, 2.381, 9.956], [3.985, 6.704, 7.815], [10.805, 2.338, 2.212], [3.549, 3.262, 7.431], [8.765, 1.023, 8.46], [8.478, 1.603, 1.813]], "Si": [[1.726, 5.803, 4.605], [0.795, 5.349, 8.775], [9.954, 6.311, 5.36], [4.798, 8.018, 8.246], [1.171, 9.946, 4.564], [9.971, 0.947, 2.375], [7.453, 9.118, 8.349], [2.811, 0.722, 2.865], [7.541, 2.038, 8.058], [4.142, 10.066, 5.876], [7.333, 6.136, 1.47], [0.922, 0.22, 9.319], [1.697, 6.232, 1.547], [3.109, 1.057, 10.862], [6.025, 0.447, 10.002], [6.905, 1.246, 1.687], [0.211, 3.86, 5.934], [6.402, 4.822, 4.19], [3.437, 3.61, 8.98], [6.321, 9.791, 3.477]]}}, "structure_relaxed_by_dft": {"cubic_cell_side_angstrom": 10.963, "positions_angstrom": {"Ca": [[4.067, 3.504, 2.163], [7.42, 7.686, 5.59], [1.358, 9.219, 1.04], [0.889, 3.136, 0.387], [4.384, 5.086, 6.274], [3.679, 8.274, 3.245], [10.115, 2.842, 8.514], [2.178, 7.796, 6.818], [6.754, 3.961, 10.415], [3.894, 6.205, 10.495], [9.557, 8.696, 2.909], [9.29, 10.841, 10.352], [10.241, 8.561, 7.669], [6.337, 8.55, 0.232], [5.731, 1.981, 4.818], [2.34, 1.694, 6.183], [9.227, 0.425, 5.96], [9.202, 3.903, 2.919], [9.577, 6.621, 10.638]], "O": [[8.146, 7.549, 1.32], [0.382, 6.956, 0.915], [8.388, 8.577, 9.526], [4.582, 8.247, 9.79], [8.343, 4.961, 1.029], [9.997, 4.586, 5.143], [2.617, 1.616, 1.356], [0.912, 8.901, 3.336], [10.31, 10.632, 1.403], [3.112, 10.256, 2.253], [3.767, 1.76, 3.574], [0.773, 6.921, 8.528], [2.865, 7.31, 1.433], [0.045, 9.811, 9.367], [2.126, 10.79, 10.424], [0.198, 9.723, 5.826], [9.184, 6.795, 4.065], [6.107, 6.177, 0.357], [2.334, 4.825, 0.982], [8.228, 9.517, 7.022], [5.276, 9.501, 4.772], [4.86, 4.185, 4.145], [2.279, 4.779, 9.166], [4.296, 0.628, 6.069], [7.959, 3.524, 8.514], [3.069, 6.531, 4.956], [9.232, 6.78, 6.707], [1.637, 4.206, 5.161], [7.353, 3.575, 4.015], [6.589, 5.89, 2.913], [0.142, 1.431, 9.932], [0.37, 4.517, 7.411], [9.702, 0.399, 3.838], [6.99, 0.209, 0.337], [4.154, 9.161, 7.225], [1.644, 0.474, 7.85], [0.577, 6.609, 5.472], [6.375, 0.425, 3.002], [6.394, 10.163, 9.046], [7.175, 1.74, 6.496], [5.66, 8.908, 2.295], [6.369, 7.913, 7.821], [4.696, 4.231, 9.718], [10.738, 4.721, 9.878], [4.572, 0.417, 10.667], [10.909, 2.289, 6.225], [5.996, 2.514, 1.277], [2.726, 9.487, 5.191], [1.242, 5.75, 3.075], [6.233, 1.798, 9.146], [1.57, 0.489, 4.0], [7.728, 9.322, 4.024], [6.39, 5.724, 5.519], [2.876, 2.354, 9.935], [3.938, 6.689, 7.805], [10.808, 2.34, 2.197], [3.538, 3.258, 7.415], [8.708, 1.036, 8.462], [8.476, 1.629, 1.812]], "Si": [[1.705, 5.782, 4.598], [0.796, 5.339, 8.773], [9.9, 6.249, 5.369], [4.771, 7.997, 8.23], [1.171, 9.914, 4.554], [9.958, 0.955, 2.375], [7.425, 9.086, 8.328], [2.788, 0.729, 2.858], [7.488, 2.047, 8.027], [4.156, 10.053, 5.856], [7.306, 6.154, 1.479], [0.972, 0.173, 9.241], [1.672, 6.208, 1.552], [3.106, 1.028, 10.846], [6.008, 0.454, 9.976], [6.904, 1.264, 1.678], [0.223, 3.819, 5.948], [6.37, 4.842, 4.167], [3.437, 3.595, 8.972], [6.322, 9.767, 3.458]]}}, "run_times": ["melt and quench on the learned potential PET-MAD-S 1.6, 6 runs (98 to 100 atoms): 3,432 to 4,576 s each on 4 vCPUs (AMD EPYC, Intel Xeon).", "r²SCAN+rVV10 relaxation in VASP, 6 runs (98 to 100 atoms): 260 to 556 s each on 16 vCPUs (AMD EPYC, Intel Xeon).", "r²SCAN response to a field in VASP, 4 runs (98 to 100 atoms): 833 to 2,297 s each on 16 vCPUs (AMD EPYC, Intel Xeon).", "r²SCAN+rVV10 force constants in VASP, 4 runs (98 to 100 atoms): 438 to 1,068 s each on 16 vCPUs (AMD EPYC, Intel Xeon).", "r²SCAN+rVV10 elastic constants in VASP, 6 runs (98 to 100 atoms): 647 to 1,082 s each on 16 vCPUs (AMD EPYC, Intel Xeon).", "HSE06 levels in VASP, 4 runs (98 to 100 atoms): 130 to 263 s each on 16 vCPUs (AMD EPYC, Intel Xeon).", "r²SCAN optical spectrum in VASP, 4 runs (98 to 100 atoms): 513 to 703 s each on 16 vCPUs (AMD EPYC, Intel Xeon)."]}